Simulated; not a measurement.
{"formula": "LaAsO3", "space_group": "R3m", "property": "relaxed structure and formation energy", "method": {"name": "r²SCAN", "program": "dft", "known_error": "On oxides and halides in our tests, it missed measured formation enthalpies by 0.07 eV per atom and volumes by 1% on average. Its competing phases and elements may have used any of our builds. Put on one zero, their energies agreed within 0.13 meV per atom in nine of ten, but about one magnetic run in fifty ended in another state."}, "notes": ["A learned potential took the relaxation's first steps, and DFT finished it. No distortion of lower symmetry was looked for, except any that an order of spins or orbitals brings, so the crystal may be unstable against one.", "The hull is built from a list of measured and predicted phases of these elements, in the same method. Most of those were relaxed by a learned potential and then loosely by DFT, which in a few left the potential's cell as it was.", "The formation energy is relative to double hcp La, black As (not its usual form) and O₂ molecules.", "The gap in r²SCAN is typically 20 to 30% too narrow, by our tests."], "caution": "Some of these results are doubtful; see the notes after them.", "structure": {"cell": {"a": 6.46, "c": 8.37}, "sites": [["La", "3a", 0, 0, 0], ["As", "3a", 0, 0, 0.3627], ["O", "9b", 0.1987, 0.8013, 0.9142]], "relaxed_in": "r²SCAN", "before_relaxation": {"source": "a calculated one from the Alexandria database", "space_group": "R3m", "cell": {"a": 6.45, "c": 8.706}, "sites": [["La", "3a", 0, 0, 0], ["As", "3a", 0, 0, 0.3508], ["O", "9b", 0.1959, 0.8041, 0.9047]]}}, "values": {"formation_energy_eV_per_atom": -2.531, "energy_above_hull_meV_per_atom": 136, "cohesive_energy_eV_per_atom": 5.6, "band_gap_eV": 4.4, "gap_is_direct": false, "least_direct_gap_eV": 4.59, "density_g_per_cm3": 4.31, "volume_Å3_per_atom": 20.17, "magnetic_order": "none", "dimensions_of_bonding": 3, "is_polar": true, "nearest_neighbours_Å": {"As–O": 1.79, "La–O": 2.34}, "neighbours": {"La": "6 O (3 at 2.34 and 3 at 2.56 Å)", "As": "3 O at 1.79 Å [AsO₃ trigonal pyramid]", "O": "1 As at 1.79 Å and 2 La at 2.34 and 2.56 Å"}, "lowest_mixture_of_other_formulas": [{"formula": "LaAsO4", "space_group": "P2_1/c", "share_of_atoms": 0.48, "formation_energy_eV_per_atom": -2.608, "structure_is_from": "the Materials Project"}, {"formula": "La3O3(AsO4)", "space_group": "C2/m", "share_of_atoms": 0.44, "formation_energy_eV_per_atom": -3.129, "structure_is_by_analogy": true}, {"formula": "As", "share_of_atoms": 0.08}], "energy_above_that_mixture_meV_per_atom": 98}, "notes_on_the_results": {"notes": ["Through its 6 O, La shares a face with 1 As, and corners with 6 La (La–O–La 144°) and 3 As. Through its 3 O, As shares a face with 1 La, and corners with 3 La.", "The crystal lies 136 meV per atom above another structure of this formula, one from Alexandria in space group P2_1/c. That structure has a formation energy of −2.667 eV per atom and 15.2 Å³ per atom, and is listed with 20 atoms in its primitive cell. On its own mesh of k-points, that structure's gap is 4.0 eV in r²SCAN.", "Another structure of this formula, one from the Materials Project in space group P2_1/m, lies 132 meV per atom below the crystal.", "No moments survive from a start with parallel spins.", "The band gap is indirect, from a point near k = (0, 0.33, 1.11) to the zone-boundary point k = (0.5, 0, 0.5). The least direct gap lies at the zone-boundary point k = (0.5, 0, 0.5). Here k is in the reciprocal axes of the conventional cell."]}, "run_times": {"relaxation_and_ground_state": ["The learned potential PET-MAD, first guess at the structure, which DFT may not use (5 atoms): 15 s on 4 vCPUs (AMD EPYC).", "r²SCAN single point, 2 runs (5 atoms): 7 s (108 k-points, spin-polarised) and 10 s (500 k-points) on 4 vCPUs (AMD EPYC).", "r²SCAN relaxation (5 atoms, 108 k-points, 7 steps): 13 s on 4 vCPUs (AMD EPYC).", "r²SCAN single point with band energies, 2 runs (5 atoms, 108 k-points): 4 s (bands at 39 k-points) and 14 s (bands at 103 k-points) on 4 vCPUs (AMD EPYC).", "Together these used 4.2 vCPU-minutes."]}}